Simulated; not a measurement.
{"formula": "MgCoGe", "space_group": "P4/nmm", "property": "Bader charges", "method": {"name": "r²SCAN, with Bader's analysis of the density", "program": "our DFT code", "known_error": "In our tests on over 100 crystals, our DFT code's and VASP's mean charges of an element differed by 0.01 e in the median, and by about 0.3 e at most, in perchlorates, where our DFT code's match a calculation with all the electrons."}, "notes": ["A Bader charge is not an oxidation state: in a salt it's usually smaller, and in an alloy it also counts how the atoms share the space.", "Our own script averages the atoms' charges, and gives any maximum of the density on a bond between two like atoms of a non-metal or metalloid to those atoms.", "Electrons between the atoms, as in an electride, count as an atom's unless the density has a maximum there."], "caution": "The crystal's structure or ground state is in some doubt; see the notes after the results.", "values": {"mean_charges_e": {"Mg": 1.59, "Co": -0.46, "Ge": -1.13}, "mean_basin_volumes_Å3": {"Mg": 6.2, "Co": 14.0, "Ge": 25.3}}, "structure": {"origin_choice": 2, "cell": {"a": 3.857, "c": 6.113}, "sites": [["Mg", "2c", 0.25, 0.25, 0.3185], ["Co", "2a", 0.75, 0.25, 0], ["Ge", "2c", 0.25, 0.25, 0.7758]], "relaxed_in": "r²SCAN", "starting_structure": "a calculated one from the Materials Project"}, "ground_state": {"method": "r²SCAN", "program": "our DFT code", "energy_above_hull_meV_per_atom": 0, "magnetic_order": "antiferromagnetic", "kind_of_order_is_decided_in_this_method": false}, "notes_on_the_results": {"notes": ["The remaining notes are on the crystal's structure and ground state.", "An estimate puts this formula's other structure higher. It rests on a stored DFT result in our DFT code's r²SCAN+rVV10, shifted by a fit to the scale of our DFT code's r²SCAN. Only the shift depends on a structure that a learned potential relaxed.", "The magnetic order is undecided, since the lowest states are too close to rank with confidence. DFT often gives a metal weak moments that the real one lacks, so this one's may not be real."]}, "run_times": {"this_property": ["Our DFT code, r²SCAN single point with Bader charges (6 atoms, 968 k-points, spin-polarised): 57 s on 4 vCPUs (AMD EPYC)."]}}